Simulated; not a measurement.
{"formula": "Ca2SnVO6", "space_group": "P2_1/c", "property": "magnetic ordering temperature, exchange couplings and magnons", "method": {"name": "r²SCAN+U (U = 1 eV on V) fit to collinear orders' energies, with a classical Monte Carlo", "program": "The DFT code and UppASD 6.0.2", "known_error": "On oxides and fluorides with a U it was mostly too low, and came within a quarter of the measured ordering temperature for 7 of 9 in our first test but only 1 of 11 in a second, where it gave 0.1 to 2 times the measured one, and it was far too high for a ferromagnetic iodide."}, "notes": ["The couplings are from the energies of collinear orders, with the relaxed crystal held. 18 runs were made, in cells of up to 40 atoms. The k-meshes have 18 to 36 points.", "The Curie–Weiss temperature is much rougher than an ordering temperature, and can have the wrong sign where couplings compete.", "A coupling's neighbours are the number of such pairs that an atom of its first site has, on average.", "With the same couplings, quantum spins S would have mean-field and Curie–Weiss temperatures (S + 1)/S times as large as these classical ones.", "With a U the couplings and magnons may still be too strong. Classical spins order too low, which can hide that in the temperature.", "The values leave out spin–orbit coupling.", "The remaining notes are on the crystal's structure and ground state.", "r²SCAN+U can choose the wrong magnetic order, or give one to a crystal that really has none.", "A U can give moments to a compound with one d electron that really has none, as it does the metal SrVO₃, and VO₂, whose ions really pair."], "structure": {"cell": {"a": 5.383, "b": 5.553, "c": 9.403, "beta": 124.38}, "sites": [["Ca", "4e", 0.262, 0.0508, 0.7504], ["Sn", "2a", 0, 0, 0], ["V", "2d", 0.5, 0, 0.5], ["O", "4e", 0.1638, 0.0303, 0.255], ["O", "4e", 0.2622, 0.6936, 0.0438], ["O", "4e", 0.3528, 0.2092, 0.0506]], "relaxed_in": "r²SCAN+U (U = 1 eV on V)", "starting_structure": "a calculated one from the Alexandria database"}, "values": {"curie_temperature_K": 10, "mean_field_temperature_K": 13, "curie_weiss_temperature_K": 13, "model_keeps_the_order": true, "magnon_bandwidth_meV": 10, "spin_wave_stiffness_meV_Å2": 32, "exchange_stiffness_pJ_per_m": 0.11, "mean_spins_with_what_they_induce_μB": {"V": 1.0}, "chief_couplings": [{"pair": "V–V", "distance_Å": 5.38, "neighbours": 2, "J_meV": 0.24}, {"pair": "V–V", "distance_Å": 5.46, "neighbours": 4, "J_meV": 0.5}, {"pair": "V–V", "distance_Å": 5.5, "neighbours": 4, "J_meV": 0.14}, {"pair": "V–V", "distance_Å": 5.55, "neighbours": 2, "J_meV": 0.18}, {"pair": "V–V", "distance_Å": 7.76, "neighbours": 2, "J_meV": 0.02}]}, "ground_state": {"method": "r²SCAN+U", "program": "dft", "energy_above_hull_meV_per_atom": 28, "magnetic_order": "ferromagnetic"}, "notes_on_the_results": {"notes": ["They are fitted to E = −Σ J e·e over pairs of unit vectors, so a positive J favours parallel spins. There are 7 couplings, out to 9.4 Å, which take in those of longer bonds. Of the couplings, 2 are too small to tell from none, and taken as none. The fit has no separate term for 2 bonds within that reach. The fit misses the energies by 0.00 meV per spin, where those energies span 2.6 meV per spin.", "All of one atom's couplings add up to: V +3.44 meV.", "In the model this order is stable against every small turn, so no spiral, canting or other order lies lower.", "The magnons are from linear spin-wave theory without anisotropy. Their stiffness is the geometric mean of three principal values that run from 21 to 52 meV Å²."]}, "run_times": {"this_property": ["r²SCAN+U single point, 17 runs (spin-polarised): from 11 s (20 atoms, 36 k-points) to 29 s (40 atoms, 24 k-points) on 16 vCPUs (AMD EPYC), summing to 5.5 min.", "r²SCAN+U single point (20 atoms, 36 k-points, spin-polarised): 23 s on 4 vCPUs (AMD EPYC).", "UppASD, classical Heisenberg Monte Carlo temperature scan with the model's ground state and spin waves (2 spins and 14 couplings per cell, supercells of some thousands of spins): 27 s on 16 vCPUs (AMD EPYC).", "Together these used 97 vCPU-minutes."]}}